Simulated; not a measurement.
{"formula": "KSb", "space_group": "P2_1/c", "property": "relaxed structure and ground state", "method": {"name": "r²SCAN-L", "program": "VASP 6.6.1", "in_general": "The crystal is relaxed with density functional theory in VASP, a plane-wave PAW code, using r²SCAN-L, a meta-GGA functional that takes the density's Laplacian in place of the orbitals' kinetic energy, with spin. DFT starts from a learned potential's guess (PET-MAD or PET-OMat) where that lies near the starting structure, and from the starting structure too where the guess goes far. A few collinear magnetic orders are tried wherever a moment survives, and the relaxation keeps the starting symmetry unless such an order lowers it. All this is at 0 K, for perfectly ordered crystals, without zero-point energy, spin–orbit coupling, a Hubbard U or long-range dispersion forces. VASP gives the energies, forces and stresses, and our own optimiser moves the atoms and the cell, with the stress corrected for the finite cutoff. With moments it converges badly in VASP at these settings. In our tests on 16 small magnets a tenth of its runs failed, and only four crystals had a result after four or more hours on 16 CPUs. Four elements that it doesn't take here converged in it to energies that seem too low by over 0.1 eV per atom, and a compound could do the same.", "caveats": ["In our tests this functional took one or more elements, which it isn't run on, to energies that seem too low by over 0.1 eV per atom. A compound could do the same."]}, "structure": {"cell": {"a": 7.203, "b": 6.964, "c": 13.42, "beta": 115}, "sites": [["K", "4e", 0.2205, 0.0999, 0.3303], ["K", "4e", 0.2415, 0.6671, 0.5344], ["Sb", "4e", 0.3188, 0.1669, 0.6216], ["Sb", "4e", 0.3202, 0.5993, 0.2875]], "relaxed_in": "r²SCAN-L", "starting_structure": "a measured one from the Crystallography Open Database", "before_relaxation": {"space_group": "P2_1/c", "cell": {"a": 7.156, "b": 6.917, "c": 13.355, "beta": 115.17}, "sites": [["K", "4e", 0.2189, 0.101, 0.3318], ["K", "4e", 0.2395, 0.6668, 0.5317], ["Sb", "4e", 0.3191, 0.1662, 0.6231], ["Sb", "4e", 0.3222, 0.6009, 0.2865]]}}, "values": {"volume_Å3_per_atom": 38.13, "density_g_per_cm3": 3.5, "formation_energy_eV_per_atom": -0.56, "band_gap_eV": 0.85, "least_direct_gap_eV": 0.87, "magnetic_order": "none"}, "measured": ["Measured at an unlisted temperature: a = 7.156 Å, b = 6.917 Å, c = 13.355 Å and β = 115.17° (Zeitschrift für Kristallographie 155, 307, 1981; COD 8103558). The relaxed volume is 2.0% larger. In the measured cell, the relaxed fractional coordinates put every atom within 0.04 Å of its measured place."], "notes_on_the_results": {"notes": ["Relaxed KSb: space group P2_1/c, 16 atoms in the primitive cell, 38.13 Å³ per atom, 3.50 g/cm³", "Neighbours: K1 has 6 Sb at 3.53 to 3.70 Å and 2 K at 3.87 and 4.03 Å [1 more Sb at 4.23 Å]. K2 has 6 Sb at 3.57 to 3.86 Å and 3 K (1 at 3.87, 1 at 3.96 and 1 at 4.03 Å) [1 more Sb at 4.36 Å]. Sb1 has 2 Sb at 2.87 and 2.89 Å (109° apart) and 6 K at 3.56 to 3.86 Å [1 more K at 4.36 Å]. Sb2 has 2 Sb at 2.87 and 2.89 Å (113° apart) and 6 K at 3.53 to 3.65 Å [1 more K at 4.23 Å].", "Formation energy: −0.560 eV per atom, from bcc K (space group Im-3m) and rhombohedral Sb (space group R-3m).", "Magnetism: no moments survive from a start with parallel spins.", "Band gap (r²SCAN-L): 0.85 eV, indirect, from a point near k = (0.13, 0, 0.19) to a point near k = (0.25, 0, −0.06). At their nearest, the two edges' k-points lie 0.13 Å⁻¹ apart. The least direct gap is 0.87 eV, at a point near k = (0.23, 0, −0.02). Here k is in the reciprocal axes of the conventional cell."]}, "run_times": {"this_calculation": ["VASP, r²SCAN-L single point (16 atoms, 12 k-points, spin-polarised, light settings): 11 min on 16 vCPUs (AMD EPYC).", "The learned potential PET-OMat, finite-difference Hessian to precondition DFT's relaxation, 2 runs (16 atoms): 10 to 15 s each on 4 vCPUs.", "VASP, r²SCAN-L relaxation, 2 runs (16 atoms): 49 min (36 k-points, 3 steps) and 4.9 h (18 k-points, 13 steps) on 16 vCPUs.", "VASP, r²SCAN-L single point with band energies (16 atoms, 36 k-points, bands at 146 k-points): 46 min on 16 vCPUs (Intel Xeon).", "Together these used 106 vCPU-hours."]}}